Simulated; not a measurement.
{"formula": "VP3O9", "space_group": "Cc", "property": "a calculation that gave no result", "of": {"calculation": "magnetocrystalline anisotropy", "settings": {"functional": "r2SCAN", "self-consistent": false}}, "method": {"name": "magnetocrystalline anisotropy, for the crystal as relaxed in r²SCAN+U (U = 1 eV on V)", "program": "dft"}, "notes": ["The remaining notes are on the crystal's structure and ground state.", "In our tests on oxides, the gap in r²SCAN with a U missed measured ones by 0.5 eV on average, and was about as often too wide as too narrow.", "r²SCAN+U can choose the wrong magnetic order, or give one to a crystal that really has none."], "caution": "The crystal's structure or ground state is in some doubt; see the notes after the results.", "structure": {"cell": {"a": 13.242, "b": 19.169, "c": 9.473, "beta": 127.19}, "sites": [["V", "4a", 0, 0.0796, 0], ["V", "4a", 0.0034, 0.4116, 0.0035], ["V", "4a", 0.4812, 0.2553, 0.9666], ["P", "4a", 0.1287, 0.1958, 0.303], ["P", "4a", 0.1294, 0.1365, 0.8091], ["P", "4a", 0.146, 0.4728, 0.8382], ["P", "4a", 0.2253, 0.3552, 0.7098], ["P", "4a", 0.2529, 0.3135, 0.2546], ["P", "4a", 0.2653, 0.0197, 0.7743], ["P", "4a", 0.348, 0.1369, 0.6541], ["P", "4a", 0.3522, 0.1978, 0.1529], ["P", "4a", 0.3651, 0.4691, 0.6807], ["O", "4a", 0.0179, 0.214, 0.2987], ["O", "4a", 0.0283, 0.1094, 0.818], ["O", "4a", 0.0476, 0.4644, 0.8666], ["O", "4a", 0.0914, 0.1703, 0.6419], ["O", "4a", 0.0987, 0.163, 0.1381], ["O", "4a", 0.1295, 0.4695, 0.2211], ["O", "4a", 0.1288, 0.3086, 0.5641], ["O", "4a", 0.1343, 0.3374, 0.083], ["O", "4a", 0.1534, 0.0183, 0.1232], ["O", "4a", 0.1548, 0.4007, 0.7652], ["O", "4a", 0.22, 0.2609, 0.3525], ["O", "4a", 0.2177, 0.1445, 0.4625], ["O", "4a", 0.2171, 0.1897, 0.9669], ["O", "4a", 0.2282, 0.076, 0.8579], ["O", "4a", 0.2639, 0.4083, 0.6202], ["O", "4a", 0.2824, 0.4761, 0.0251], ["O", "4a", 0.3285, 0.0616, 0.7017], ["O", "4a", 0.3343, 0.2702, 0.2151], ["O", "4a", 0.3403, 0.3667, 0.3878], ["O", "4a", 0.34, 0.324, 0.873], ["O", "4a", 0.3565, 0.1887, 0.7781], ["O", "4a", 0.3678, 0.0209, 0.4307], ["O", "4a", 0.374, 0.1422, 0.278], ["O", "4a", 0.3978, 0.499, 0.8497], ["O", "4a", 0.4524, 0.2095, 0.1293], ["O", "4a", 0.4557, 0.1355, 0.6435], ["O", "4a", 0.4736, 0.4459, 0.6845]], "relaxed_in": "r²SCAN+U (U = 1 eV on V)", "starting_structure": "a measured one from the Crystallography Open Database"}, "ground_state": {"method": "r²SCAN+U", "program": "dft", "energy_above_hull_meV_per_atom": 0, "magnetic_order": "ferromagnetic", "kind_of_order_is_decided_in_this_method": false}, "notes_on_the_results": {"notes": ["The anisotropy is not settled, since the spins' response to spin–orbit coupling comes out unstable. An unstable response may be the method's fault, or the calculated collinear order may be no minimum.", "The remaining notes are on the crystal's structure and ground state.", "The magnetic order is undecided, since the lowest states are too close to rank with confidence."]}, "run_times": {"this_calculation": ["r²SCAN single point with force-theorem magnetic anisotropy, stopped by an error, 3 runs (78 atoms, 12 k-points, spin-polarised): 7.0 to 14 min each on 16 vCPUs (AMD EPYC), summing to 30 min."]}}